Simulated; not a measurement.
{"formula": "La3YZr4O14", "space_group": "R-3m", "property": "large polarons", "method": {"name": "r²SCAN, by Fröhlich's model and Feynman's solution of it, from the band masses, the Born charges and the vibrations at Γ", "program": "dft", "known_error": "In our tests on six simple semiconductors and halides, the electrons' coupling lay within 20% of the value that follows from measurements in five (listed by Devreese, arXiv:cond-mat/0004497) and was half of it in CuCl (whose measured phonon we took from memory), and holes, edges of d or f bands and compounds of Pb, Bi or Po weren't tested."}, "notes": ["Masses are in electron masses, at the polar phonons' energy from each band edge, and α is the Fröhlich coupling. The model leaves out short-range forces, which can trap a carrier whatever its α.", "Here k is in the reciprocal vectors of the cell that is given.", "The remaining notes are on the crystal's structure and ground state.", "The gap in r²SCAN is typically 20 to 30% too narrow, by our tests."], "caution": "Some of these results are doubtful; see the notes after them.", "structure": {"cell": {"a": 7.594, "c": 18.588}, "sites": [["La", "9d", 0.5, 0, 0.5], ["Y", "3a", 0, 0, 0], ["Zr", "3b", 0, 0, 0.5], ["Zr", "9e", 0.5, 0, 0], ["O", "6c", 0, 0, 0.119], ["O", "18h", 0.1389, 0.8611, 0.4445], ["O", "18h", 0.1402, 0.8598, 0.6933]], "relaxed_in": "r²SCAN", "starting_structure": "a guess, made by putting other elements into another crystal's structure, and relaxing or resizing it with learned potentials"}, "values": {"electron_frohlich_coupling": null, "electron_polaron_binding_meV": null, "electron_polaron_mass_m_e": null, "hole_frohlich_coupling": null, "hole_polaron_binding_meV": null, "hole_polaron_mass_m_e": null, "mean_longitudinal_polar_phonon_meV": null}, "ground_state": {"method": "r²SCAN", "program": "dft", "energy_above_hull_meV_per_atom": 16, "magnetic_order": "none"}, "notes_on_the_results": {"notes": ["A vibration at Γ is imaginary, at 80i cm⁻¹, so the crystal would distort. That vibration's kinetic energy is 75% Y and 16% O.", "ε∞ is 4.44. What follows is for the undistorted crystal, and leaves out any vibration that stays imaginary with the long wave's own field. By the others, 1/ε∞ − 1/ε₀, as a mean over directions, is 0.194. The longitudinal polar modes that screen most lie between 44 and 83 meV. Of all this, only ε∞ counts as a value.", "Electrons, at Γ: the conductivity mass is 0.96, and α uses ⟨√m⟩² = 0.96. Summed over the polar modes, α is 2.70, and with a mean phonon of 70 meV the length √(ħ/2mω) is 7.5 Å. The polaron is bound by 196 meV, and its mass is 1.7. None of these numbers for the electrons counts as a value, since the crystal would distort.", "Holes, at Γ: the conductivity mass is 1.3, and α uses ⟨√m⟩² = 1.3, over 2 bands. Summed over the polar modes, α is 3.16, and with a mean phonon of 70 meV the length √(ħ/2mω) is 6.4 Å. The polaron is bound by 231 meV, and its mass is 2.6. The bands' mixing, which is left out, would make the polaron heavier. By direction and band, the masses run from about 0.54 to 2.5 or more, so one mass stands for them only roughly. None of these numbers for the holes counts as a value, since the crystal would distort, and since in r²SCAN another valley at a point near k = (0.03, 0.49, 1), or a flat stretch of the band, lies within 0.05 eV of their edge, and the model leaves that out."]}, "run_times": {"this_property": ["r²SCAN DFPT Γ-point phonons, permittivity and Born charges with their ground state (22 atoms, 3×3×3 k-mesh, further k-points of its own for the field's response): 70 s on 16 vCPUs (Intel Xeon).", "r²SCAN single point with band energies (22 atoms, 3×3×3 k-mesh, bands at 56 k-points): 14 s on 16 vCPUs (Intel Xeon).", "r²SCAN single point with band energies, 2 runs (22 atoms, 3×3×3 k-mesh): 17 s (bands at 5 k-points) and 25 s (bands at 15 k-points) on 4 vCPUs (Intel Xeon).", "Together these used 25 vCPU-minutes."]}}